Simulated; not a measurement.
{"formula": "Fe2RhIr9", "space_group": "P4/mmm", "property": "electric field gradients and quadrupole couplings", "method": {"name": "r²SCAN", "program": "dft", "known_error": "These runs use the DFT code's usual PAW data, as the ground state did."}, "notes": ["The gradients are for atoms at rest. Vzz is the tensor's principal value of largest size. A coupling is the size of eQVzz/h, for the isotope's tabulated quadrupole moment Q (Stone, IAEA, INDC(NDS)-0833, 2021). A site's number counts its element's sites in the structure's order.", "Spin–orbit coupling is left out, which can move the gradients at and beside Ir. In our tests it moved some heavy elements' by next to nothing, and Bi's in Bi₂Se₃ by over half.", "The remaining notes are on the crystal's structure and ground state.", "r²SCAN puts the magnetic metals Cr, Fe and Co too low in energy beside many of their compounds, so one that has been made can seem unstable, most of all where that element is among its competing phases.", "r²SCAN can give a metal moments that are too large, or that the real one lacks, and can choose the wrong order."], "caution": "Some of these results are doubtful; see the notes after them.", "structure": {"cell": {"a": 3.813, "c": 11.465}, "sites": [["Fe", "2g", 0, 0, 0.3354], ["Rh", "1a", 0, 0, 0], ["Ir", "1c", 0.5, 0.5, 0], ["Ir", "2e", 0, 0.5, 0.5], ["Ir", "2h", 0.5, 0.5, 0.3341], ["Ir", "4i", 0, 0.5, 0.1674]], "relaxed_in": "r²SCAN", "starting_structure": "a calculated one from the Alexandria database"}, "values": {"sites": {"Fe": {"Vzz_1e21_V_per_m2": 0.28, "asymmetry": 0.92}, "Rh": {"Vzz_1e21_V_per_m2": null}, "Ir1": {"Vzz_1e21_V_per_m2": -1.74, "asymmetry": 0.54, "Vzz_axis": "along c", "isotope": "191Ir", "quadrupole_coupling_size_MHz": 34.3, "highest_NQR_line_MHz": 18.0}, "Ir2": {"Vzz_1e21_V_per_m2": -6.82, "asymmetry": 0.08, "Vzz_axis": "at right angles to c", "isotope": "191Ir", "quadrupole_coupling_size_MHz": 135, "highest_NQR_line_MHz": 67.4}, "Ir3": {"Vzz_1e21_V_per_m2": -5.71, "asymmetry": 0.06, "Vzz_axis": "along c", "isotope": "191Ir", "quadrupole_coupling_size_MHz": 113, "highest_NQR_line_MHz": 56.4}, "Ir4": {"Vzz_1e21_V_per_m2": -3.63, "asymmetry": 0.09, "Vzz_axis": "at right angles to c", "isotope": "191Ir", "quadrupole_coupling_size_MHz": 71.6, "highest_NQR_line_MHz": 35.8}}}, "ground_state": {"method": "r²SCAN", "program": "dft", "energy_above_hull_meV_per_atom": 30, "magnetic_order": "antiferromagnetic"}, "notes_on_the_results": {"notes": ["In 10²¹ V/m², Vzz comes out as +0.28 (asymmetry 0.21) at Rh. That isn't given as a value, since it changes much with the k-points.", "At Ir1, a coarser mesh of k-points changes the gradient by 16%.", "At Ir2, a coarser mesh of k-points changes the gradient by 6%.", "At Ir4, a coarser mesh of k-points changes the gradient by 8%.", "By Löwdin's projections in the DFT code, Ir2's d orbitals hold 7.95 electrons, and dxy + dx²−y² − (dxz + dyz)/2 − dz² is +0.10, with z along the axis of Vzz; Ir3's d orbitals hold 7.95 electrons, and dxy + dx²−y² − (dxz + dyz)/2 − dz² is +0.10, with z along the axis of Vzz; Ir4's d orbitals hold 7.90 electrons, and dxy + dx²−y² − (dxz + dyz)/2 − dz² is +0.06, with z along the axis of Vzz. These counts move charge from anions to cations, so they compare only between sites with like neighbours, and to about 0.03 electron. A positive imbalance makes Vzz more positive, but uneven p orbitals, which aren't counted, often outweigh it.", "The gradient at Ir1, Ir2, Ir3 and Ir4 is less sure than the known error says.", "At Fe, a coarser mesh of k-points may change the gradient by up to a quarter, or by 0.04 × 10²¹ V/m² where it is small.", "The gradients are those of the magnetic state, whose order, uneven filling of the orbitals or slight distortion can give a site a gradient or an asymmetry that the structure's symmetry forbids. Where it makes a site's atoms differ, the largest is given. Vzz runs from −6.82 to −4.61 at Ir2 and from −3.63 to −2.35 at Ir4. An NQR line leaves out the hyperfine field of that order, which would split it.", "Where the asymmetry is near 1, Vzz's sign and axis say little."]}, "run_times": {"this_property": ["r²SCAN single point with electric field gradients (24 atoms, 528 k-points, spin-polarised): 3.2 min on 16 vCPUs (Intel Xeon).", "r²SCAN single point with electric field gradients on a coarser k-mesh as a check (24 atoms, 320 k-points, spin-polarised): 3.3 min on 16 vCPUs (Intel Xeon).", "r²SCAN single point (24 atoms, 400 k-points, spin-polarised): 2.8 min on 16 vCPUs (Intel Xeon).", "Together these used 2.5 vCPU-hours."]}}